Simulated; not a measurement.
{"what": "the S 2p XPS line, atom by atom", "series": ["the S 2p line in this stack, by the atom's bonds and depth, with typical atoms of the commonest and the most unlike bondings"], "stack": "amorphous SiO₂ on monolayer MoS₂", "model": "The clean cell has 183 atoms and is 12.7 × 11.0 Å in the plane. It repeats 6 Å of monolayer MoS₂ and 16 Å of amorphous SiO₂, with no vacuum. The periodic stack alternates unstrained monolayer MoS₂ with amorphous SiO₂, whose outermost O atoms are 14 Å apart, across van der Waals gaps. The oxide's faces have 2.9 hydroxyl groups per nm². The oxide was melted and quenched alone, between flat walls, on the learned potential NEP89, and then annealed on the learned potential PET-MAD, while a restraint kept the film from polarising along the normal. This one was chosen from 8 that r²SCAN+rVV10 relaxed, by their energies, gaps, built-in fields and odd coordinations. r²SCAN+rVV10 aged it by keeping whichever of 84 local disturbances lowered it, and relaxed its atoms and its period. It is one model of many possible local structures.", "method": "XPS binding energies by ΔSCF in VASP 6.6.1, with plane waves to 420 eV and PAW potentials, in the screened hybrid HSE06, the meta-GGA r²SCAN and the GGA PBEsol, each self-consistent. A binding energy is the total energy with one core electron taken from one atom, less the ground state's, with the atoms held. The valence electrons relax about the hole. The hole is spherical and has no spin, and the other core electrons are frozen, so there are no multiplets, spin–orbit splittings, satellites or widths. The structures were relaxed beforehand in our DFT code's HSE06 with D3(BJ). The runs have the one k-point (¼, ¼, ¼). The electron leaves the cell, and the hole's periodic images are removed by this study's own solution of Komsa and Pasquarello's model, with the layers' calculated optical permittivities. That leaves a lone hole at its nearest interface, with the thick layer on each side going on for ever, and with any layer of under 8.5 Å between them as it is. No layer has free carriers. That model has 1.6 Å of vacuum on each side of the monolayer, which best fitted the calculated potential about holes in such stacks. The PAW files are H, Mo_sv, O, S_GW and Si_GW. VASP's warning from BRMIX comes once, as a charged cell's run starts from neutral atoms' densities, and is harmless there. Where mixing didn't settle, a run went on by direct minimisation, and any error from FEXCP is that first try's.", "known_errors": "Against measurements, this study's HSE06 values (r²SCAN's at metals) were off on average by 0.32 eV (28.4%) in 55 shifts of atoms at interfaces or defects (with the right sign in 50 of the 51 of 0.3 eV or more), 0.33 eV (12.1%) in 16 shifts between layers (with the right sign in 16 of the 16 of 0.3 eV or more) and 0.42 eV (42% of a typical shift of 1 eV) in 38 lines counted from another element's or from a metal's Fermi level. Our marks are 25% with nine right signs in ten for each of the first two groups, and 0.5 eV for the third. By those, the first misses. Without GeO₂'s values, whose miss led us to change Ge's PAW file, the first group was 0.29 eV (26.6%) off, and the first misses. 49 more measured values have no calculated one. A measured peak's assignment to a bonding is itself often inferred, and some were measured on another shell, as Ga's and Ge's 3d. As a test of the frozen core, HSE06's shifts between gas molecules were set against all-electron ΔSCF in PySCF: S 2p was, on average over 2 shifts, 0.52 eV (7%) too large. In r²SCAN, a cell of twice the area moved six shifts in three clean stacks by up to 0.04 eV (4% of a shift of 1 eV), and a 4 × 4 mesh of k-points by up to 0.01. A shift between two layers includes this model's interface dipole. Its error can only be judged from the band offsets, which have the functional's own error too. In our DFT code's HSE06 its barrier for holes from MoS₂ into amorphous SiO₂, as a mean over its interfaces, is 1.17 eV (30%) under one laboratory's measurement.", "conventions": "A shift is positive where the binding energy is higher, and counts from a layer's mean line in the clean stack: S 2p from that of the monolayer MoS₂. A mean line is that of the layer's regular inner atoms, with their mean initial state and the mean screening of up to three of them. A shift's initial-state part is that of the core's Kohn–Sham level in the ground state, and its final-state part is the rest, which comes from how the hole is screened. Each binding energy is calculated as a difference from the same line in a gas, and put on an absolute scale by the measured S 2p₃/₂ at 170.2 eV in H₂S (as given in Jolly, Lawrence Berkeley Laboratory report LBL-2565, 1974). A shift uses no measured value. The valence edge of monolayer MoS₂ is the lone sheet's, at the layer's middle in the clean stack, in each functional's own bands, and a crystal's includes spin–orbit coupling. Its distance from this cell's last filled level is our DFT code's, with r²SCAN's for PBEsol. A measurement from the Fermi level is higher by that level's height over the edge. An IAO charge is an atom's charge in our DFT code's intrinsic atomic orbitals, in HSE06, without the hole. Atoms keep their numbers in the clean stack. A depth counts from the plane that divides two layers, which an interface's own atoms can lie on either side of. Interface 1 is monolayer MoS₂ under amorphous SiO₂. Interface 2 is monolayer MoS₂ over amorphous SiO₂.", "mean_lines": [{"line": "S 2p", "layer": "monolayer MoS₂", "inner_atoms": 32, "of_which_a_hole_counts_in_the_mean": 1, "shift_eV": "the zero", "S 2p₃/₂ binding energy from the valence edge of monolayer MoS₂, eV": {"HSE06": 160.83, "r²SCAN": 161.06, "PBEsol": 161.36}, "standard_deviation_of_their_initial_state_shifts_in_PBEsol_eV": 0.04, "slope_of_the_layer's_initial_state_shifts_along_z_in_PBEsol_eV_per_nm": -0.01, "part of the line that is screening by the other layers, in the continuum model, eV": 0.22}], "atoms_with_a_hole": [{"atom": "S22", "place": "1.5 Å into the monolayer MoS₂ from interface 2", "bonds_angstrom": {"Mo20": 2.389, "Mo35": 2.39, "Mo32": 2.392}, "bond_angles_degrees": [83, 83, 83], "iao_charge": -0.21, "S 2p shift, eV": {"HSE06": 0.01, "r²SCAN": 0.0, "PBEsol": 0.0}, "parts_of_PBEsol's_shift_eV": {"initial_state": 0.0, "final_state": 0.0}}], "PBEsol's initial-state shifts of all the S atoms, with no hole": [{"layer": "monolayer MoS₂", "bonded_to": "three Mo", "atoms": 32, "mean_eV": 0.0, "range_eV": [-0.05, 0.12]}], "median minutes for one hole on 32 CPUs, with each functional starting from the last one's orbitals": {"PBEsol": 3.3, "r²SCAN": 4.8, "HSE06": 18.2}, "run_times": ["single points of the ground state in VASP, in PBEsol, then r²SCAN, then HSE06 (183 atoms): 2,381 s on 32 vCPUs (AMD EPYC).", "single points with a core hole in VASP, in PBEsol, then r²SCAN, then HSE06 (183 atoms): 1,580 s on 32 vCPUs (AMD EPYC)."]}